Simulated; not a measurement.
{"formula": "ZrP2O7", "space_group": "Pnnm", "property": "point defect", "of": {"defect": "Ta on Zr's site"}, "method": {"name": "r²SCAN supercell at one k-point, searched from several starting structures in PBEsol, corrected for its size, and set against HSE06's band edges", "program": "VASP 6.6.1, with our DFT code for the band edges and the permittivity, and pydefect 0.10.1 for the correction"}, "notes": ["Charges from +1 to −1 were calculated, in a supercell of 80 atoms whose images lie 10.9 Å apart. There, at one mean-value k-point, away from Γ, VASP relaxed eleven defect structures with PBEsol, and then, with r²SCAN, the best at each charge that the defect held. A relaxation stops, often at its first step in the second functional, once it is predicted to gain under 4 meV more in the first or 8 meV in the second, and that gain is counted. One that runs out of steps may have up to 50 meV left. The size correction (after Kumagai and Oba) uses a static permittivity of 7.8 to 8.3 by axis.", "Spin–orbit coupling is left out, though it is strong in the 5d shell of Ta, so any level or spin that involves that shell is less sure.", "The remaining notes are on the crystal's structure and ground state.", "A real form can lie above another if it is made at high pressure or temperature. DFT can also misrank two forms, as r²SCAN puts rutile above anatase, and hcp Co above bcc.", "The gap in r²SCAN is typically 20 to 30% too narrow, by our tests."], "caution": "Some of these results are doubtful; see the notes after them.", "values": {"host_band_gap_eV": 6.07, "stable_charges": [1, 0], "further_charges_may_be_stable": true, "transition_levels": [{"charges": "+1/0", "above_valence_band_eV": 4.75, "below_conduction_band_eV": 1.32}], "formation_energy_with_fermi_level_at_valence_band_top_eV": {"+1": -3.19, "0": 1.56}, "formation_energy_with_fermi_level_in_mid_gap_eV": -0.16, "growth_for_these_energies": {"favours_the_defect": "most", "chemical_potentials_from_elements_at_0_K_eV": {"Ta": -4.61, "Zr": -6.81}, "in_equilibrium_with": ["elemental P", "solid ZrP₄O₁₂ from the Materials Project", "solid ZrTa(PO₄)₃ (structure by analogy)"]}, "unpaired_electrons": {"+1": 0, "0": 1}, "capture_of_a_carrier": {"charge_before": 0, "captures": "hole", "zero_phonon_line_eV": 4.76, "relaxation_energy_eV": 1.12, "mean_phonon_energy_meV": 123, "huang_rhys_factor": 9.1, "classical_barrier_to_nonradiative_capture_eV": 2.97, "emission_peak_if_radiative_eV": 3.64, "emission_width_at_300_K_eV": 0.88}}, "structure": {"cell": {"a": 6.797, "b": 8.482, "c": 5.442}, "sites": [["Zr", "2a", 0, 0, 0], ["P", "4g", 0.1889, 0.3932, 0], ["O", "2c", 0, 0.5, 0], ["O", "4g", 0.1189, 0.2242, 0], ["O", "8h", 0.198, 0.933, 0.2691]], "relaxed_in": "r²SCAN", "starting_structure": "a measured one from the Crystallography Open Database"}, "ground_state": {"method": "r²SCAN", "program": "our DFT code", "energy_above_hull_meV_per_atom": 19, "magnetic_order": "none"}, "notes_on_the_results": {"notes": ["The perfect crystal gains by a distortion that a defect or a carrier set off in another calculation, so it is probably unstable at 0 K, and these numbers are for the undistorted form.", "Aligned by the mean electrostatic potential, HSE06's valence-band top lies 0.82 eV below r²SCAN's, and its conduction-band bottom 0.35 eV above r²SCAN's, whose gap is 4.90 eV with the supercell's settings. Unless it is said below, a deep level stays put while those edges move, so its depth changes by that edge's shift.", "No negative state was found to be stable in the gap (though the crossing (0/−1) lies only 0.16 eV inside the conduction band).", "At a charge of +1, it has 6 O at 1.96 Å, where Zr had 6 O at 2.07 Å. At a charge of 0, with one unpaired electron and 90% of the atoms' spin on one Ta, it has 6 O at 2.02 to 2.05 Å, where Zr had 6 O at 2.07 Å.", "At a charge of 0 the defect can capture a hole from the valence-band top, which frees 4.76 eV. The atoms then move, by 1.7 amu^½ Å in mass-weighted distance, and give 1.12 eV to phonons, so the emission peaks at 3.64 eV. Of that relaxation, 0.46 eV is the correction for the cell's size, mostly for the ions' polarisation beyond it. The motion and its forces are only those within the cell. By the forces that set off that motion, the phonons' mean energy is 123 meV, and so the Huang–Rhys factor is 9.1. That makes the band 0.87 eV wide at half its height in the cold, and 0.88 eV at 300 K. The two states' parabolas cross 3.0 eV up, which is the classical barrier to capture without light. Any error in HSE06's gap passes into these energies. Stiff modes rule the phonons' mean energy, so the Huang–Rhys factor is a lower bound. This isn't the light of a transition within Ta's own d or f shells, which wasn't calculated. The hole is taken from its band's edge, though by this method it first traps itself in this crystal, by 0.89 eV, which would lower the zero-phonon line by as much. In our tests in GaN, this method's emission peaks were 0.15 to 0.9 eV too low.", "Where Ta has a partly filled d or f shell, its levels are less sure, since r²SCAN misplaces such a shell. At a charge of −1 the extra electrons spread widely from each of the search's usual starting structures that settled in PBEsol, whose conduction band lies too low. So four distorted starting structures were relaxed again at a k-point where that band lies 0.24 eV higher. None gave a settled structure with those electrons localised in the gap. A DX centre isn't ruled out.", "These numbers aren't settled, and are only for information. With the Fermi level at the valence-band top, the formation energy came out at 7.79 eV at a charge of −1.", "O₂ is taken as no richer than at 1000 K and 1 bar, and all else is at 0 K. With the Fermi level less than 3.19 eV above the valence-band top its energy is below zero, so it would form until it had pushed the Fermi level back.", "Only the nearest neighbours are listed, so longer bonds may be left out. HSE06 often makes so wide a gap too narrow, by a few tenths of an eV or, in the widest, by over 2 eV, so levels may lie further from one edge or both than is given, and one just inside the true gap may be missed. The edges' error also passes into the formation energies of charged states, and of those with a shallow or localised carrier.", "The remaining notes are on the crystal's structure and ground state.", "Its volume ends 6% larger than in the measured structure from which it began, which is beyond the usual error.", "The crystal lies 19 meV per atom above another structure of this formula, one built by analogy with a form of HfP₂O₇, in space group P2_1/c."], "on_the_method": {"known_error": "Twenty donors' levels were 0.15 eV from measured ones on average, but the seven deeper than 0.1 eV were 0.4 off and the worst 1.4; formation energies were 0.5 eV off for Schottky and Frenkel pairs, nearly all in halides, and a like calculation of neutral oxygen vacancies was 0.8 eV off."}}, "run_times": {"this_property": ["Our DFT code, r²SCAN single point (20 atoms, 36 k-points): 9 s on 4 vCPUs (Intel Xeon).", "Our DFT code, HSE06 single point with band energies (20 atoms, 24 k-points, bands at 3 k-points): 65 s on 16 vCPUs (Intel Xeon).", "Our DFT code, r²SCAN single point with band energies (20 atoms, 90 k-points, bands at 4 k-points): 20 s on 4 vCPUs (Intel Xeon).", "Our DFT code, r²SCAN DFPT Γ-point phonons, permittivity and Born charges with their ground state (20 atoms, 36 k-points, further k-points of its own for the field's response): 35 s on 16 vCPUs (AMD EPYC).", "pydefect, finite-size charge corrections, 13 runs: 2 to 4 s each on 4 vCPUs (AMD EPYC), summing to 36 s.", "Its runs, timed or not, include those on the perfect crystal, and any on an element, but not those behind its hull of competing phases."]}}